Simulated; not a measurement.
{"formula": "Fe2GeO4", "space_group": "I4_1/a", "property": "band gap", "method": {"name": "HSE06, without phonons or spin–orbit coupling", "program": "dft", "known_error": "In our tests on 44 magnetic insulators of 3d metals, HSE06 missed the measured gap, mostly an edge of absorption, by 0.7 eV on average, and was usually too wide."}, "notes": ["Whether the gap is direct is judged in the zone of the magnetic cell, which is twice as large as the crystal's primitive cell and folds its bands.", "The remaining notes are on the crystal's structure and ground state.", "r²SCAN+U can choose the wrong magnetic order, or give one to a crystal that really has none.", "With a U, an order of the d orbitals can distort a crystal far more than it really does."], "caution": "The crystal's structure or ground state is in some doubt; see the notes after the results.", "structure": {"origin_choice": 2, "cell": {"a": 5.952, "c": 8.469}, "sites": [["Fe", "8c", 0, 0, 0], ["Ge", "4b", 0, 0.25, 0.625], ["O", "16f", 0.0054, 0.0062, 0.7462]], "relaxed_in": "r²SCAN+U (U = 2.5 eV on Fe)", "starting_structure": "a measured one from the Crystallography Open Database"}, "values": {"band_gap_eV": 2.14, "gap_type": "indirect, but nearly direct", "least_direct_gap_eV": 2.15, "sizes_of_the_largest_moments_within_atomic_spheres_μB": {"Fe": 3.48}}, "measured": ["Measured on GeFe2O4 (spinel, Fd-3m): optical gap 2.3 eV (single crystal, approximate, optical absorption edge).", "Measured on Fe2GeO4 (Fd-3m): ordered moment 4.05 μB (for Fe, 1.8 K, neutron powder diffraction).", "Measured on Fe2GeO4 (Fd-3m): ordered moment 3 μB (for Fe, give or take 0.1, in a non-coplanar order with six propagation vectors, by neutron diffraction, on a single crystal)."], "ground_state": {"method": "r²SCAN+U", "program": "dft", "energy_above_hull_meV_per_atom": 0, "band_gap_eV": 1.65, "magnetic_order": "antiferromagnetic"}, "notes_on_the_results": {"notes": ["The remaining notes are on the crystal's structure and ground state.", "The crystal's structure is within 0.1 Å of space group Fd-3m.", "The crystal's relaxation began in space group Fd-3m with 14 atoms in the primitive cell, and didn't keep that symmetry.", "Learned potentials relaxed some other structures of this formula and put them higher, and DFT didn't calculate them, so one may still be lower.", "The lowest calculated mixture of competing phases rests on the fitted energy of Fe, with which that metal's compounds are usually off by 0.1 eV for each of its atoms, and seldom by over 0.3. Alloys and other metal-rich compounds of Fe are left out in r²SCAN+U, and one of them might lower the mixture."]}, "run_times": {"this_property": ["HSE06 single point with band energies, 2 runs (28 atoms, 30 k-points, bands at 3 k-points, spin-polarised): 8.8 to 22 min each on 16 vCPUs (AMD EPYC).", "PBEsol+U single point, 2 runs (28 atoms, 8 k-points, spin-polarised): 11 to 49 s each on 4 vCPUs (AMD EPYC).", "PBEsol+U search for the lowest filling of the orbitals (28 atoms, 8 k-points, spin-polarised, light settings): 86 s on 4 vCPUs (AMD EPYC).", "Together these used 8.4 vCPU-hours."]}}